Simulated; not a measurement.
{"formula": "LaSc3(BO3)4", "space_group": "R32", "property": "Raman spectrum", "method": {"name": "harmonic modes at Γ, from force constants, Born charges and Raman tensors by perturbation theory in r²SCAN, with Placzek's formula for a powder's areas at 532 nm and 300 K, off resonance", "program": "The DFT code, with our own scripts for the modes, their symmetries and their areas", "known_error": "In our tests on 40 insulators, half of 110 measured Raman lines were met within 1.4%, and nine in ten within 7%; the line of largest area was the one that is measured strongest in 8 of 10 crystals (whose spectra we took from memory), and no efficiency was set against a measured one."}, "notes": ["Strongest means of largest area. Widths aren't calculated, and a narrow line may stand taller.", "Only a few kinds of bond are examined in naming a mode's motion, so it may also stretch others.", "Stability away from Γ wasn't calculated.", "The remaining notes are on the crystal's structure and ground state.", "The gap in r²SCAN is typically 20 to 30% too narrow, by our tests."], "caution": "Some of these results are doubtful; see the notes after them.", "structure": {"cell": {"a": 9.836, "c": 7.971}, "sites": [["La", "3a", 0, 0, 0], ["Sc", "9d", 0.4513, 0, 0], ["B", "3b", 0, 0, 0.5], ["B", "9e", 0.5508, 0, 0.5], ["O", "9e", 0.1403, 0, 0.5], ["O", "9e", 0.4106, 0, 0.5], ["O", "18f", 0.0208, 0.8075, 0.1824]], "relaxed_in": "r²SCAN", "starting_structure": "a calculated one from the Materials Project"}, "values": {"lines_allowed_by_symmetry": 26, "strongest_line_cm-1": 329, "strongest_line_percent_of_area": 18, "strongest_line_efficiency_1e-9_per_cm_per_sr": 33, "total_efficiency_1e-9_per_cm_per_sr": 180, "lines": [{"frequency_cm-1": 76, "symmetry": "E", "area_percent_of_strongest": 20, "kinetic_energy_and_motion": "La 52%, O 31%"}, {"frequency_cm-1": 148, "symmetry": "E", "area_percent_of_strongest": "<1", "kinetic_energy_and_motion": "O 52%, Sc 36%; shifts BO₃ groups"}, {"frequency_cm-1": 170, "symmetry": "A1", "area_percent_of_strongest": 18, "kinetic_energy_and_motion": "O 48%, Sc 39%; shifts BO₃ groups"}, {"frequency_cm-1": 171, "symmetry": "E", "area_percent_of_strongest": 10, "kinetic_energy_and_motion": "O 75%"}, {"frequency_cm-1": 227, "symmetry": "E", "area_percent_of_strongest": 16, "kinetic_energy_and_motion": "O 61%, Sc 27%"}, {"frequency_cm-1": 246, "symmetry": "E", "area_percent_of_strongest": 14, "kinetic_energy_and_motion": "O 86%; turns BO₃ groups"}, {"frequency_cm-1": 276, "symmetry": "E", "area_percent_of_strongest": 27, "kinetic_energy_and_motion": "Sc 53%, O 35%"}, {"frequency_cm-1": 294, "symmetry": "E", "area_percent_of_strongest": 54, "kinetic_energy_and_motion": "O 83%"}, {"frequency_cm-1": 298, "symmetry": "A1", "area_percent_of_strongest": "<1", "kinetic_energy_and_motion": "O 62%, Sc 38%"}, {"frequency_cm-1": 329, "symmetry": "E", "area_percent_of_strongest": 100, "kinetic_energy_and_motion": "O 79%; turns BO₃ groups"}, {"frequency_cm-1": 370, "symmetry": "E", "area_percent_of_strongest": 40, "kinetic_energy_and_motion": "O 64%, Sc 28%; stretches Sc–O"}, {"frequency_cm-1": 382, "symmetry": "E", "area_percent_of_strongest": 8, "kinetic_energy_and_motion": "O 62%, Sc 35%; stretches Sc–O"}, {"frequency_cm-1": 421, "symmetry": "E", "area_percent_of_strongest": 73, "kinetic_energy_and_motion": "O 71%, Sc 26%; stretches Sc–O"}, {"frequency_cm-1": 454, "symmetry": "A1", "area_percent_of_strongest": 3, "kinetic_energy_and_motion": "O 75%, Sc 20%; stretches Sc–O"}, {"frequency_cm-1": 580, "symmetry": "E", "area_percent_of_strongest": 4, "kinetic_energy_and_motion": "O 86%; bends BO₃ groups"}, {"frequency_cm-1": 624, "symmetry": "A1", "area_percent_of_strongest": 1, "kinetic_energy_and_motion": "O 90%; bends BO₃ groups"}, {"frequency_cm-1": 624, "symmetry": "E", "area_percent_of_strongest": 14, "kinetic_energy_and_motion": "O 87%; bends BO₃ groups"}, {"frequency_cm-1": 659, "symmetry": "E", "area_percent_of_strongest": 10, "kinetic_energy_and_motion": "O 83%, B 16%; bends BO₃ groups"}, {"frequency_cm-1": 735, "symmetry": "E", "area_percent_of_strongest": 10, "kinetic_energy_and_motion": "B 68%, O 32%; bends BO₃ groups"}, {"frequency_cm-1": 958, "symmetry": "A1", "area_percent_of_strongest": "<1", "kinetic_energy_and_motion": "O 100%; stretches B–O symmetrically"}, {"frequency_cm-1": 971, "symmetry": "E", "area_percent_of_strongest": 4, "kinetic_energy_and_motion": "O 100%; stretches B–O symmetrically"}, {"frequency_cm-1": 985, "symmetry": "A1", "area_percent_of_strongest": 5, "kinetic_energy_and_motion": "O 99%; stretches B–O symmetrically"}, {"frequency_cm-1": 1216, "symmetry": "E", "area_percent_of_strongest": 11, "kinetic_energy_and_motion": "B 76%, O 24%; stretches B–O antisymmetrically"}, {"frequency_cm-1": 1237, "symmetry": "E", "area_percent_of_strongest": 79, "kinetic_energy_and_motion": "B 72%, O 27%; stretches B–O antisymmetrically"}, {"frequency_cm-1": 1243, "symmetry": "A1", "area_percent_of_strongest": 1, "kinetic_energy_and_motion": "B 74%, O 25%; stretches B–O antisymmetrically"}, {"frequency_cm-1": 1294, "symmetry": "E", "area_percent_of_strongest": 25, "kinetic_energy_and_motion": "B 74%, O 26%; stretches B–O antisymmetrically"}], "optical_modes_by_where_symmetry_allows_them": {"Raman": "7A1", "infrared": "12A2", "Raman and infrared": "19E"}, "mean_electronic_permittivity": 3.5}, "ground_state": {"method": "r²SCAN", "program": "dft", "energy_above_hull_meV_per_atom": 0, "magnetic_order": "none"}, "notes_on_the_results": {"notes": ["The line at 1237 cm⁻¹ is 79% as strong as the strongest, so the calculation's error could make them change places.", "The polar mode at 29 cm⁻¹ is so soft that a small error in the forces would move it far.", "Polar modes are given at their transverse frequencies, with only the Raman area that is scattered within about 15 cm⁻¹ of those. Their longitudinal and oblique waves scatter at other frequencies, up to 1415 cm⁻¹, and are left out of the lines, the total and the shares."]}, "run_times": {"this_property": ["r²SCAN DFPT Γ-point phonons, permittivity and Born charges with their ground state (20 atoms, 54 k-points, further k-points of its own for the field's response): 2.2 min on 16 vCPUs (Intel Xeon).", "r²SCAN DFPT Raman tensors and χ⁽²⁾ with their ground state (20 atoms, 3×3×3 k-mesh, further k-points of its own for the field's response): 44 s on 16 vCPUs (AMD EPYC).", "Together these used 47 vCPU-minutes."]}}